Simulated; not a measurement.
{"formula": "FeCo2", "space_group": "I4/mmm", "property": "plasma frequency and Fermi velocity", "method": {"name": "r²SCAN", "program": "The DFT code and BoltzTraP2 26.3.1", "known_error": "In our tests on 28 metals, its plasma frequencies missed the measured ones by 13% in the median and were mostly too high, most of all in the magnets Fe and FeSn, at 1.7 and 2.6 times the measured."}, "notes": ["BoltzTraP2 interpolated the bands from 1237 irreducible k-points. The sums over the Fermi surface are at 300 K, without spin–orbit coupling. The plasma frequency is Drude's, unscreened. All electrons are taken to have one mean free path λ, which isn't calculated. Correlations that make electrons heavier are left out.", "These are the figures of the magnetic order that is given, and can change much with that order.", "The remaining notes are on the crystal's structure and ground state.", "r²SCAN puts the magnetic metals Cr, Fe and Co too low in energy beside many of their compounds, so one that has been made can seem unstable, most of all where that element is among its competing phases.", "r²SCAN can give a metal moments that are too large, or that the real one lacks, and can choose the wrong order."], "values": {"plasma_frequency_eV": 7.16, "rms_fermi_velocity_1e5_m_per_s": 5.98, "resistivity_times_mean_free_path_1e-16_ohm_m2": 7.47, "lowest_plasma_frequency_eV": 6.97, "highest_plasma_frequency_eV": 7.25, "resistivity_times_mean_free_path_along_best_axis_1e-16_ohm_m2": 6.87, "resistivity_times_mean_free_path_along_worst_axis_1e-16_ohm_m2": 9.06, "spin_polarisation_of_current_percent": 64}, "structure": {"cell": {"a": 2.82, "c": 8.486}, "sites": [["Fe", "2a", 0, 0, 0], ["Co", "4e", 0, 0, 0.3341]], "relaxed_in": "r²SCAN", "starting_structure": "a calculated one from the Alexandria database"}, "ground_state": {"method": "r²SCAN", "program": "dft", "energy_above_hull_meV_per_atom": 7, "magnetic_order": "ferromagnetic"}, "notes_on_the_results": {"notes": ["The plasma frequency is 7.25 eV in the ab plane and 6.97 along c, with a root mean square of 7.16.", "The resistivity times λ is 6.87 × 10⁻¹⁶ Ω m² in the ab plane and 9.06 along c, with a harmonic mean of 7.47.", "The mean plasma frequency is 6.48 eV for the majority spin and 3.03 eV for the minority spin, which add in squares. In these sums the two spins have 0.13 and 0.48 states per eV and atom, with root-mean-square velocities of 11.6 and 2.86 × 10⁵ m/s. With one relaxation time, the current's spin polarisation is 64%, in favour of the majority spin."]}, "run_times": {"this_property": ["r²SCAN single point with band energies, 3 runs (3 atoms, 6,561 k-points, spin-polarised): from 24 s (bands at 187 k-points) to 29 s (bands at 320 k-points) on 4 vCPUs (AMD EPYC), summing to 80 s.", "r²SCAN single point with band energies, 3 runs (3 atoms, 6,561 k-points, spin-polarised): from 10 s (bands at 525 k-points) to 17 s (bands at 618 k-points) on 16 vCPUs (AMD EPYC), summing to 40 s.", "BoltzTraP2, band interpolation and Boltzmann transport, 3 runs (3 atoms, 7 bands): from 13 s (187 irreducible k-points) to 23 s (1,237 irreducible k-points) on 4 vCPUs (AMD EPYC), summing to 51 s.", "Together these used 19 vCPU-minutes."]}}